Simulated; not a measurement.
{"formula": "NbPd12In3", "space_group": "P4/mmm", "property": "relaxed structure and formation energy", "method": {"name": "r²SCAN", "program": "dft", "known_error": "On alloys and other crystals with few anions or none in our tests, it missed measured formation enthalpies by 0.05 eV per atom and volumes by 1.5% on average. Its competing phases and elements may have used any of our builds. Put on one zero, their energies agreed within 0.13 meV per atom in nine of ten, but about one magnetic run in fifty ended in another state."}, "notes": ["A learned potential took the relaxation's first steps, and DFT finished it. No distortion of lower symmetry was looked for, except any that an order of spins or orbitals brings, so the crystal may be unstable against one.", "The hull is built from a list of measured and predicted phases of these elements, in the same method. Most of those were relaxed by a learned potential and then loosely by DFT, which in a few left the potential's cell as it was.", "In our tests the cohesive energies of 22 transition metals missed by 0.4 eV per atom on average, and a compound carries its elements' errors in proportion.", "The states at the Fermi level are averaged over about 0.1 eV.", "A label such as Pd1 counts that element's sites, in the structure's order.", "The formation energy is relative to bcc Nb, fcc Pd (ferromagnetic in r²SCAN, unlike the real metal; the moments lower that metal by about 10 meV per Pd atom) and tetragonal In.", "Our list of phases has no other structure of this formula, so none was compared."], "values": {"formation_energy_eV_per_atom": -0.501, "energy_above_hull_meV_per_atom": 7, "cohesive_energy_eV_per_atom": 4.43, "band_gap_eV": 0.0, "states_at_fermi_level_per_eV_per_atom": 0.35, "unenhanced_sommerfeld_coefficient_mJ_per_K2_per_mol_of_atoms": 0.84, "density_g_per_cm3": 11.26, "volume_Å3_per_atom": 15.8, "magnetic_order": "none", "dimensions_of_bonding": 3, "is_polar": false, "nearest_neighbours_Å": {"Nb–Pd": 2.74, "Pd–Pd": 2.74, "Pd–In": 2.8}, "neighbours": {"Nb": "12 Pd (8 at 2.74 and 4 at 2.81 Å) [cuboctahedron]", "Pd1": "8 Pd at 2.74 Å and 4 Nb at 2.81 Å [cuboctahedron]", "Pd2, Pd3 and Pd5": "4 In at 2.80 to 2.84 Å and 8 Pd at 2.81 to 2.86 Å [cuboctahedron]", "Pd4": "2 Nb at 2.74 Å, 8 Pd (2 at 2.74, 4 at 2.81 and 2 at 2.84 Å) and 2 In at 2.91 Å [cuboctahedron]", "In1 and In2": "12 Pd at 2.80 to 2.91 Å [cuboctahedron]"}, "shortest_distances_of_other_pairs_Å": {"Nb–Nb": 3.97, "In–In": 3.97}, "lowest_mixture_of_other_formulas": [{"formula": "NbPd9In2", "space_group": "P4/mmm", "share_of_atoms": 0.75, "formation_energy_eV_per_atom": -0.51, "structure_is_from": "Alexandria"}, {"formula": "Pd3In", "space_group": "I4/mmm", "share_of_atoms": 0.25, "formation_energy_eV_per_atom": -0.503, "structure_is_from": "the Materials Project"}], "energy_above_that_mixture_meV_per_atom": 7}, "structure": {"cell": {"a": 3.97, "c": 16.04}, "sites": [["Nb", "1a", 0, 0, 0], ["Pd", "1c", 0.5, 0.5, 0], ["Pd", "1d", 0.5, 0.5, 0.5], ["Pd", "2h", 0.5, 0.5, 0.2451], ["Pd", "4i", 0, 0.5, 0.118], ["Pd", "4i", 0, 0.5, 0.3735], ["In", "1b", 0, 0, 0.5], ["In", "2g", 0, 0, 0.2507]], "relaxed_in": "r²SCAN", "before_relaxation": {"source": "a calculated one from the Alexandria database", "space_group": "P4/mmm", "cell": {"a": 4.011, "c": 16.173}, "sites": [["Nb", "1a", 0, 0, 0], ["Pd", "1c", 0.5, 0.5, 0], ["Pd", "1d", 0.5, 0.5, 0.5], ["Pd", "2h", 0.5, 0.5, 0.2454], ["Pd", "4i", 0, 0.5, 0.1182], ["Pd", "4i", 0, 0.5, 0.3735], ["In", "1b", 0, 0, 0.5], ["In", "2g", 0, 0, 0.2503]]}}, "notes_on_the_results": {"notes": ["The relaxed crystal is itself among the listed phases, one from Alexandria.", "No lower state came from starting with parallel spins."]}, "run_times": {"relaxation_and_ground_state": ["The learned potential PET-MAD, first guess at the structure, which DFT may not use (16 atoms): 9 s on 4 vCPUs (AMD EPYC).", "r²SCAN single point, 2 runs (16 atoms): 12 s (32 k-points, spin-polarised) and 12 s (243 k-points, light settings) on 4 vCPUs (AMD EPYC).", "r²SCAN single point, 3 runs (16 atoms): from 8 s (243 k-points, spin-polarised, light settings) to 22 s (864 k-points) on 16 vCPUs, summing to 44 s.", "r²SCAN relaxation (16 atoms, 196 k-points, 5 steps): 7 s on 16 vCPUs (AMD EPYC).", "r²SCAN single point with band energies (16 atoms, 196 k-points, bands at 111 k-points): 17 s on 16 vCPUs (Intel Xeon).", "Together these used 20 vCPU-minutes."]}}